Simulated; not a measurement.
{"formula": "Y2Mg3Ag4", "space_group": "P-3m1", "property": "Bader charges", "method": {"name": "r²SCAN, with Bader's analysis of the density", "program": "our DFT code", "known_error": "In our tests on over 100 crystals, our DFT code's and VASP's mean charges of an element differed by 0.01 e in the median, and by about 0.3 e at most, in perchlorates, where our DFT code's match a calculation with all the electrons."}, "notes": ["Sites are numbered by element in the order of the structure's list, and are given only where an element's atoms differ by 0.05 e or more.", "A Bader charge is not an oxidation state: in a salt it's usually smaller, and in an alloy it also counts how the atoms share the space.", "Our own script averages the atoms' charges, and gives any maximum of the density on a bond between two like atoms of a non-metal or metalloid to those atoms.", "Electrons between the atoms, as in an electride, count as an atom's unless the density has a maximum there."], "values": {"mean_charges_e": {"Y": 1.59, "Mg": 1.3, "Ag": -1.77}, "charges_of_unlike_sites_e": {"Mg1": 1.46, "Mg2": 1.22, "Ag1": -1.91, "Ag2": -1.63}, "mean_basin_volumes_Å3": {"Y": 16.9, "Mg": 9.0, "Ag": 32.9}}, "structure": {"cell": {"a": 4.871, "c": 9.362}, "sites": [["Y", "2d", "1/3", "2/3", 0.2177], ["Mg", "1a", 0, 0, 0], ["Mg", "2d", "1/3", "2/3", 0.5783], ["Ag", "2c", 0, 0, 0.3546], ["Ag", "2d", "1/3", "2/3", 0.9015]], "relaxed_in": "r²SCAN", "starting_structure": "a calculated one from the Alexandria database"}, "ground_state": {"method": "r²SCAN", "program": "our DFT code", "energy_above_hull_meV_per_atom": 36, "magnetic_order": "none"}, "run_times": {"this_property": ["Our DFT code, r²SCAN single point with Bader charges (9 atoms, 576 k-points): 25 s on 4 vCPUs (AMD EPYC)."]}}